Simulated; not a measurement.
{"formula": "HfZrS4", "space_group": "C2/m", "property": "band gap", "method": {"name": "HSE06, without phonons or spin–orbit coupling, but for the values that name the coupling", "program": "dft", "known_error": "In our tests on 150 semiconductors to which it gave 1 to 4 eV, HSE06 missed the measured gap by 0.3 eV on average, and was up to about 1 eV too narrow in ionic ones."}, "notes": ["HSE06's band edges were sought on its k-mesh, at points where the ground state's bands lie at or near their edges, and where its own levels pointed to a narrower gap. So a place that symmetry doesn't fix is usually taken from those bands, and is only rough.", "The change that spin–orbit coupling makes to the gap is from HSE06 made self-consistent with it.", "Coordinates of k are in the reciprocal axes of the conventional cell."], "values": {"band_gap_eV": 1.65, "gap_type": "indirect", "valence_top_at": "near k = (0.07, 0.07, −0.2)", "conduction_bottom_at": "zone-boundary point k = (1, 0, 0)", "least_direct_gap_eV": 1.86, "least_direct_gap_at": "zone-boundary point k = (1, 0, 0)", "band_gap_with_spin_orbit_eV": 1.65, "least_direct_gap_with_spin_orbit_eV": 1.8}, "structure": {"cell": {"a": 12.184, "b": 3.655, "c": 6.333, "beta": 99.98}, "sites": [["Hf", "2a", 0, 0, 0], ["Zr", "2d", 0, 0.5, 0.5], ["S", "4i", 0.1201, 0, 0.3706], ["S", "4i", 0.3804, 0, 0.1241]], "relaxed_in": "r²SCAN+rVV10", "starting_structure": "a calculated one from the Alexandria database"}, "ground_state": {"method": "r²SCAN+rVV10", "program": "dft", "energy_above_hull_meV_per_atom": 8, "band_gap_eV": 1.15, "band_gap_with_spin_orbit_eV": 1.14, "magnetic_order": "none"}, "run_times": {"this_property": ["HSE06 single point with band energies, 2 runs (6 atoms): 9 s (36 k-points, bands at 1 k-point) and 18 s (135 k-points, bands at 6 k-points) on 16 vCPUs (AMD EPYC).", "HSE06+SOC single point with band energies (6 atoms, 36 k-points, bands at 1 k-point): 45 s on 16 vCPUs (AMD EPYC).", "Together these used 19 vCPU-minutes."]}}